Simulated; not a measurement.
{"formula": "PoS2", "space_group": "C2/m", "property": "electric field gradients and quadrupole couplings", "method": {"name": "r²SCAN+rVV10", "program": "dft", "known_error": "In our tests on 74 crystals, 83 quadrupole couplings of various elements lay typically 10% from the measured ones, and within 25% four times in five, though small ones can be far off."}, "notes": ["The gradients are for atoms at rest. Vzz is the tensor's principal value of largest size. A coupling is the size of eQVzz/h, for the isotope's tabulated quadrupole moment Q (Stone, IAEA, INDC(NDS)-0833, 2021).", "Spin–orbit coupling is left out, which can move the gradients at and beside Po. In our tests it moved some heavy elements' by next to nothing, and Bi's in Bi₂Se₃ by over half.", "We haven't compared a gradient at Po with measurement, so the known error doesn't cover it.", "The remaining notes are on the crystal's structure and ground state.", "Nearly all the compounds of Po from which the hull is built are copies of like elements' compounds, so a missing competing phase is likelier than usual.", "Without spin–orbit coupling, the gap in r²SCAN+rVV10 of a compound of Pb, Bi or Po can be far wider than the real one, as it is in PbTe and Bi₂Te₃.", "With spin–orbit coupling a gap in r²SCAN+rVV10 is usually too narrow, so it needn't be nearer the real one than the gap without."], "values": {"sites": {"Po": {"Vzz_1e21_V_per_m2": -263, "asymmetry": 0.04}, "S": {"Vzz_1e21_V_per_m2": 18.5, "asymmetry": 0.13, "Vzz_axis": "towards a neighbouring S", "isotope": "33S", "quadrupole_coupling_size_MHz": 31.1, "highest_NQR_line_MHz": 15.6}}}, "structure": {"cell": {"a": 8.216, "b": 3.912, "c": 5.029, "beta": 91.37}, "sites": [["Po", "2a", 0, 0, 0], ["S", "4i", 0.4047, 0, 0.358]], "relaxed_in": "r²SCAN+rVV10", "starting_structure": "a guess, made by putting other elements into another crystal's structure, with its cell estimated from like compounds, by learned potentials and a fit to DFT's volumes"}, "ground_state": {"method": "r²SCAN+rVV10", "program": "dft", "energy_above_hull_meV_per_atom": 11, "magnetic_order": "none"}, "notes_on_the_results": {"notes": ["By Löwdin's projections, S's p orbital along the axis of Vzz holds 1.09 electrons, and the two across it 1.60 each on average. These counts move charge from anions to cations, so they compare only between sites with like neighbours, and to about 0.03 electron. In our tests such counts followed large changes of a gradient, but not always those of about 10%.", "The remaining notes are on the crystal's structure and ground state.", "The crystal's relaxation began in space group C2 with 3 atoms in the primitive cell, and ended within 0.03 Å of the higher symmetry of space group C2/m."]}, "run_times": {"this_property": ["r²SCAN+rVV10 single point with electric field gradients (3 atoms, 480 k-points): 20 s on 4 vCPUs (Intel Xeon).", "r²SCAN+rVV10 single point (3 atoms, 480 k-points): 26 s on 4 vCPUs (Intel Xeon).", "Together these used 3.1 vCPU-minutes."]}}